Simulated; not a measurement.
{"what": "the As 3d XPS line at a defect", "defect": "a dangling bond on As, backed by two Ga", "place": "0.7 Å into the GaAs from interface 1, the upper As-terminated (001) face of GaAs under Al₂O₃", "stack": "Al₂O₃ on As-terminated GaAs(001)", "series": ["XPS lines: the dangling bonds of one stack, in a stack of Al₂O₃ on As-terminated GaAs(001)"], "model": "The clean cell has 242 atoms and is 11.3 × 11.3 Å in the plane. It repeats 19 Å of GaAs and 12 Å of amorphous Al₂O₃, with no vacuum. The cell is a periodic stack of 19 Å of GaAs(001), at its own r²SCAN lattice in the plane, and 12 Å of amorphous Al₂O₃, of about 3.1 g/cm³. The channel's two faces have 12 As–Al and 4 As–H bonds, and 4 As–As between their own atoms. The film has just enough oxygen to close every shell. The learned potentials NEP89 and PET-MAD melted the film and cooled it over about 110 ps, with restraints that kept the faces' chosen bonds, the layers and a small dipole, and kept it from crystallising. It was chosen from several such quenches for a clean gap and a weak field in the channel, in r²SCAN. r²SCAN made and undid 24 defects in it, to let it settle, and relaxed its atoms and its period. A real interface has many local structures, and this is only one model. Its faces' As was allowed to bond to the film's metal but not to O, which sets a large dipole. Eight As atoms there are threefold. In HSE06 the film's bands, and probably its defects' levels with them, lie 1.0 eV lower against the channel than on a cation-terminated (001) face, and the barrier for electrons is 0.4 eV in place of 1.4. Measured barriers are nearer the latter.", "method": "XPS binding energies by ΔSCF in VASP 6.6.1, with plane waves to 420 eV and PAW potentials, in the screened hybrid HSE06, the meta-GGA r²SCAN and the GGA PBEsol, each self-consistent. A binding energy is the total energy with one core electron taken from one atom, less the ground state's, with the atoms held. The valence electrons relax about the hole. The hole is spherical and has no spin, and the other core electrons are frozen, so there are no multiplets, spin–orbit splittings, satellites or widths. The structures were relaxed beforehand in our DFT code's HSE06. The runs have the one k-point (¼, ¼, ¼). The electron leaves the cell, and the hole's periodic images are removed by this study's own solution of Komsa and Pasquarello's model, with the layers' calculated optical permittivities. That leaves a lone hole at its nearest interface, with the thick layer on each side going on for ever, and with any layer of under 8.5 Å between them as it is. No layer has free carriers. The defect has the lowest form that a search found near its site, from starts that were built by rule or proposed by learned potentials. It's named as it was built, and its bonds show what it became. Only a few of the added and near atoms have a hole. Most near ones were picked for a bond to an added atom or for the largest change of their potential in our DFT code, so they aren't typical. Each charge has the spin that a search for lower electronic states found in our DFT code, and keeps it with the hole. Of the charges that stayed at the defect, those given are up to three that HSE06 has lowest as the Fermi level crosses the gap of GaAs, with the one at its top, and the neutral one of a bare O vacancy. None under −4 was tried, and those over +4 only for some impurities and added protons. The defect's own images are removed by that model too, with static permittivities, and its cell is lined up with the clean stack at the far atoms. The PAW files are Al_GW, As_GW, Ga_d, H and O. VASP's warning from BRMIX comes once, as a charged cell's run starts from neutral atoms' densities, and is harmless there. Where mixing didn't settle, a run went on by direct minimisation, and any error from FEXCP is that first try's.", "known_errors": "Against measurements, this study's HSE06 values (r²SCAN's at metals) were off on average by 0.32 eV (28.4%) in 55 shifts of atoms at interfaces or defects (with the right sign in 50 of the 51 of 0.3 eV or more), 0.33 eV (12.1%) in 16 shifts between layers (with the right sign in 16 of the 16 of 0.3 eV or more) and 0.42 eV (42% of a typical shift of 1 eV) in 38 lines counted from another element's or from a metal's Fermi level. Our marks are 25% with nine right signs in ten for each of the first two groups, and 0.5 eV for the third. By those, the first misses. Without GeO₂'s values, whose miss led us to change Ge's PAW file, the first group was 0.29 eV (26.6%) off, and the first misses. 49 more measured values have no calculated one. A measured peak's assignment to a bonding is itself often inferred, and some were measured on another shell, as Ga's and Ge's 3d. Of the shifts in the first two groups, As's 2 were 0.53 eV (54%) off. As a test of the frozen core, HSE06's shifts between gas molecules were set against all-electron ΔSCF in PySCF: As 3d was, in one shift, 0.16 eV (4%) too large. In r²SCAN, a cell of twice the area moved six shifts in three clean stacks by up to 0.04 eV (4% of a shift of 1 eV), and a 4 × 4 mesh of k-points by up to 0.01. A shift between two layers includes this model's interface dipole. Its error can only be judged from the band offsets, which have the functional's own error too. In our DFT code's HSE06 its barrier for holes from GaAs into amorphous Al₂O₃, as a mean over its interfaces, is 1.01 eV (36%) over the median of 3 laboratories' measurements, which span 0.7 eV. Over this study's defects the size checks average 0.02, 0.03 and 0.07 eV at charges 0, ±1 and ±2 (about 9, 3 and 6% of the initial-state changes), though far-reaching forms have none. At ±3 and ±4, where few have one, the correction for the defect's images averages 0.4 eV (25%). No higher charge has one, so those are the least sure. ", "conventions": "A shift is positive where the binding energy is higher, and counts from a layer's mean line in the clean stack: As 3d from that of the GaAs. A mean line is that of the layer's regular inner atoms, with their mean initial state and the mean screening of up to three of them. A shift's initial-state part is that of the core's Kohn–Sham level in the ground state, and its final-state part is the rest, which comes from how the hole is screened. Each binding energy is calculated as a difference from the same line in a gas. A shift uses no measured value. The valence edge of GaAs is its bulk's, at the layer's middle in the clean stack, in each functional's own bands, and a crystal's includes spin–orbit coupling. Its distance from this cell's last filled level is our DFT code's, with r²SCAN's for PBEsol. A measurement from the Fermi level is higher by that level's height over the edge. An IAO charge is an atom's charge in our DFT code's intrinsic atomic orbitals, in HSE06, without the hole. Atoms keep their numbers in the clean stack. A depth counts from the plane that divides two layers, which an interface's own atoms can lie on either side of. Interface 1 is the upper As-terminated (001) face of GaAs under Al₂O₃. Interface 2 is the lower As-terminated (001) face of GaAs under Al₂O₃. Added atoms follow the last. A change is an atom's binding energy with the defect, less its own in the clean stack. Places in Å count from the defect's centre, with z across the layers. A size check is what a cell of twice the area, relaxed again, would add to a line's initial-state part, going by the potential at that atom in our DFT code's HSE06. The values don't include it.", "mean_lines_of_the_clean_stack": [{"line": "As 3d", "layer": "GaAs", "inner_atoms": 40, "of_which_a_hole_counts_in_the_mean": 1, "shift_eV": "the zero", "As 3d binding energy from the valence edge of GaAs, less that of gaseous AsH₃ from the vacuum, eV": {"HSE06": -8.4, "r²SCAN": -8.28, "PBEsol": -7.96}, "standard_deviation_of_their_initial_state_shifts_in_PBEsol_eV": 0.05, "slope_of_the_layer's_initial_state_shifts_along_z_in_PBEsol_eV_per_nm": -0.04, "part of the line that is screening by the other layers, in the continuum model, eV": 0.02}], "the_same_atoms_in_the_clean_stack": [{"atom": "As101", "place": "0.7 Å into the GaAs from interface 1", "bonds_angstrom": {"H106": 1.553, "Ga93": 2.47, "Ga94": 2.524}, "bond_angles_degrees": [92, 95, 103], "iao_charge": -0.08, "As 3d shift, eV": {"HSE06": 0.25, "r²SCAN": 0.25, "PBEsol": 0.19}, "parts_of_PBEsol's_shift_eV": {"initial_state": -0.03, "final_state": 0.22}}, {"atom": "As104", "place": "1.1 Å into the GaAs from interface 1", "bonds_angstrom": {"Al140": 2.341, "Ga89": 2.398, "Ga96": 2.419}, "bond_angles_degrees": [112, 112, 113], "iao_charge": -0.35, "As 3d shift, eV": {"HSE06": -0.72, "r²SCAN": -0.71, "PBEsol": -0.66}, "parts_of_PBEsol's_shift_eV": {"initial_state": -0.78, "final_state": 0.12}}], "with_the_defect": [{"charge": "+1", "net_spin_moment_mu_B": 0, "Fermi levels at which our DFT code's HSE06 has it lowest of the charges that stayed at the defect, in eV over the valence edge of GaAs where that layer comes nearest, in a gap of 1.25 eV": [0.0, 0.86], "place": "0.8 Å into the GaAs from interface 1", "new_bonds_angstrom": {"As101–As104": 2.51}, "atoms_with_a_hole": [{"atom": "As101", "which": "0.0 Å from the defect's centre", "place": "0.8 Å into the GaAs from interface 1", "bonds_angstrom": {"As104": 2.514, "Ga93": 2.516, "Ga94": 2.56}, "bond_angles_degrees": [98, 101, 106], "iao_charge": -0.11, "As 3d shift, eV": {"HSE06": 0.57, "r²SCAN": 0.51, "PBEsol": 0.42}, "parts_of_PBEsol's_shift_eV": {"initial_state": 0.48, "final_state": -0.06}, "change_eV": {"HSE06": 0.32, "r²SCAN": 0.26, "PBEsol": 0.24}, "parts_of_PBEsol's_change_eV": {"initial_state": 0.51, "final_state": -0.27}, "size_check_eV": 0.01}, {"atom": "As104", "which": "2.5 Å from the defect's centre", "place": "1.1 Å into the GaAs from interface 1", "bonds_angstrom": {"Al140": 2.411, "Ga96": 2.512, "As101": 2.514, "Ga89": 2.517}, "iao_charge": -0.08, "As 3d shift, eV": {"HSE06": 0.75, "r²SCAN": 0.7, "PBEsol": 0.58}, "parts_of_PBEsol's_shift_eV": {"initial_state": 0.53, "final_state": 0.05}, "change_eV": {"HSE06": 1.47, "r²SCAN": 1.41, "PBEsol": 1.24}, "parts_of_PBEsol's_change_eV": {"initial_state": 1.31, "final_state": -0.07}, "size_check_eV": 0.03}], "near_atoms_angstrom": {"As101": [0.0, 0.0, 0.0], "As104": [1.88, -1.65, -0.3], "Ga93": [-1.83, -0.77, -1.54], "Ga94": [1.0, 1.91, -1.38], "Al144": [-0.3, -0.37, 2.9], "O186": [0.83, -1.7, 2.71], "O237": [0.67, 1.11, 3.11], "O188": [-2.23, -0.18, 2.61], "Al140": [2.44, -1.94, 2.02], "As87": [-0.57, -2.33, -2.93], "As86": [2.37, 0.63, -2.99], "Ga96": [0.83, -3.65, -1.4], "As102": [2.56, 3.08, 0.07], "As100": [-3.87, -1.62, -0.3], "Al242": [-3.33, -1.56, 2.06], "Ga89": [3.84, -0.73, -1.59], "Al234": [-0.31, 2.59, 3.39]}, "PBEsol's initial-state changes of the near atoms' lines, with no hole, eV": {"As101 3d": 0.51, "As104 3d": 1.31, "Ga93 2p": 0.24, "Ga94 2p": 0.24, "Al144 2p": 0.17, "O186 1s": 0.23, "O237 1s": 0.23, "O188 1s": 0.33, "Al140 2p": 0.41, "As87 3d": 0.19, "As86 3d": 0.23, "Ga96 2p": 0.37, "As102 3d": 0.2, "As100 3d": 0.19, "Al242 2p": 0.25, "Ga89 2p": 0.4, "Al234 2p": 0.17}}, {"charge": "−1", "net_spin_moment_mu_B": 0, "Fermi levels at which our DFT code's HSE06 has it lowest of the charges that stayed at the defect, in eV over the valence edge of GaAs where that layer comes nearest, in a gap of 1.25 eV": [0.86, 1.25], "place": "0.5 Å into the GaAs from interface 1", "atoms_with_a_hole": [{"atom": "As101", "which": "0.0 Å from the defect's centre", "place": "0.5 Å into the GaAs from interface 1", "bonds_angstrom": {"Ga93": 2.434, "Ga94": 2.484, "Al144": 2.65}, "bond_angles_degrees": [98, 116, 125], "iao_charge": -0.34, "As 3d shift, eV": {"HSE06": -0.97, "r²SCAN": -0.95, "PBEsol": -0.83}, "parts_of_PBEsol's_shift_eV": {"initial_state": -0.78, "final_state": -0.05}, "change_eV": {"HSE06": -1.22, "r²SCAN": -1.2, "PBEsol": -1.01}, "parts_of_PBEsol's_change_eV": {"initial_state": -0.75, "final_state": -0.26}, "size_check_eV": -0.03}, {"atom": "As104", "which": "3.8 Å from the defect's centre", "place": "1.1 Å into the GaAs from interface 1", "bonds_angstrom": {"Al140": 2.329, "Ga89": 2.384, "Ga96": 2.409}, "bond_angles_degrees": [112, 113, 113], "iao_charge": -0.34, "As 3d shift, eV": {"HSE06": -1.03, "r²SCAN": -1.01, "PBEsol": -0.91}, "parts_of_PBEsol's_shift_eV": {"initial_state": -1.05, "final_state": 0.14}, "change_eV": {"HSE06": -0.32, "r²SCAN": -0.3, "PBEsol": -0.25}, "parts_of_PBEsol's_change_eV": {"initial_state": -0.26, "final_state": 0.01}, "size_check_eV": -0.02}], "near_atoms_angstrom": {"As101": [0.0, 0.0, 0.0], "Ga93": [-1.08, -1.41, -1.66], "Ga94": [1.71, 1.03, -1.48], "Al144": [0.53, -1.15, 2.33], "O188": [-1.53, -1.07, 2.39], "O237": [1.53, 0.28, 2.82], "Al234": [0.46, 1.72, 3.02], "O112": [-1.32, 1.93, 2.7], "Al134": [-2.33, 0.46, 2.81], "As104": [2.81, -2.49, -0.58], "O186": [1.65, -2.52, 2.37], "Al242": [-2.56, -2.41, 1.77], "As85": [0.29, 2.55, -3.0], "As100": [-3.09, -2.45, -0.57], "As102": [3.37, 2.27, -0.19], "As82": [-2.5, -0.14, -3.21], "O126": [1.41, 3.02, 2.43]}, "PBEsol's initial-state changes of the near atoms' lines, with no hole, eV": {"As101 3d": -0.75, "Ga93 2p": -0.3, "Ga94 2p": -0.32, "Al144 2p": -0.35, "O188 1s": -0.57, "O237 1s": -0.39, "Al234 2p": -0.24, "O112 1s": -0.38, "Al134 2p": -0.33, "As104 3d": -0.26, "O186 1s": -0.27, "Al242 2p": -0.4, "As85 3d": -0.23, "As100 3d": -0.23, "As102 3d": -0.2, "As82 3d": -0.22, "O126 1s": -0.25}}], "agreement_of_the_functionals_on_the_changes": {"margin": 0.1, "all methods": {"on_each_atom's_sign": {"agree": 4, "disagree": 0}, "on_each_pair's_order": {"agree": 6, "disagree": 0}}, "r²SCAN against HSE06": {"on_each_atom's_sign": {"agree": 4, "disagree": 0}, "on_each_pair's_order": {"agree": 6, "disagree": 0}, "mean_difference": -0.02, "mean_absolute_difference_as_percent_of_the_mean_size": 4.8, "mean_absolute_difference_in_changes_between_atoms_as_percent_of_their_mean_size": 3.7}, "PBEsol against HSE06": {"on_each_atom's_sign": {"agree": 4, "disagree": 0}, "on_each_pair's_order": {"agree": 6, "disagree": 0}, "mean_difference": -0.0075, "mean_absolute_difference_as_percent_of_the_mean_size": 17.7, "mean_absolute_difference_in_changes_between_atoms_as_percent_of_their_mean_size": 16.9}}, "median minutes for one hole on 32 CPUs, with each functional starting from the last one's orbitals": {"PBEsol": 3.8, "r²SCAN": 5.4, "HSE06": 31.9}, "run_times": ["single points of the ground state in VASP, in PBEsol, then r²SCAN, then HSE06, 3 runs (241 to 242 atoms): 4,102 to 5,485 s each on 32 vCPUs (AMD EPYC).", "single points with a core hole in VASP, in PBEsol, then r²SCAN, then HSE06, 7 runs (241 to 242 atoms): 1,766 to 3,916 s each on 32 vCPUs (AMD EPYC, Intel Xeon)."]}